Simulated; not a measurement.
{"material": "Si₀.₂₅Ge₀.₇₅/Si₀.₈₁₂₅Ge₀.₁₈₇₅ on Si₀.₂₅Ge₀.₇₅(001)", "family": "junctions of silicon, germanium and tin", "design": {"substrate": "Si0.25Ge0.75", "face": "001", "first": "Si0.25Ge0.75", "second": "Si0.8125Ge0.1875"}, "junction": "Si₀.₂₅Ge₀.₇₅/Si₀.₈₁₂₅Ge₀.₁₈₇₅ on Si₀.₂₅Ge₀.₇₅(001)", "substrate": "Si0.25Ge0.75", "face": "001", "method": "VASP. Each layer is strained to the substrate's lattice and relaxed in r²SCAN+rVV10. Its band edges are HSE06's, plus the shift that spin–orbit coupling gives the valence edge in r²SCAN. A superlattice of the two, relaxed in r²SCAN, lines them up. An alloy's conduction edge is the centre of its lowest unfolded valley. Its valence edge comes from the centre of its cell's three top levels, split again by the standard three-band formula, with its parents' calculated splitting under this strain and the cell's own strength of spin–orbit coupling.", "check_against_measurements": {"summary": "Against 19 measured junctions on (001), the barrier for holes missed by 0.10 eV on average, which passed narrowly. Most were measured by only one laboratory each, 17 have pure silicon as one side, and only three differ in tin, by up to 10%. The four barriers for electrons all join silicon to alloys with at most 35% germanium, so those in germanium-rich or tin alloys are unchecked, as are junctions of germanium with its tin alloys, the (110) face and the gaps.", "properties": {"barrier for holes": {"bar": "met", "least_change_taken_as_resolved": "0.2 eV"}, "barrier for electrons": {"bar": "missed, with only four measured junctions against the six needed, though those were 0.05 eV off on average", "least_change_taken_as_resolved": "0.2 eV"}}}, "limits": "The atoms are at rest and the interfaces abrupt. Each layer is taken as coherent and uniform, whether or not it could be grown so. This method's gaps are mostly too small, by up to about 0.3 eV in cubic III–V compounds, 0.5 in cubic II–VI ones and 0.9 in ZnO, so it can close a narrow gap that is really open. Against the centre of the top levels in cells of 256 atoms, in r²SCAN without spin–orbit coupling, an alloy's valence edge was mostly within 0.04 eV, but up to 0.12 too low in alloys of very unlike anions, whose highest, partly localised level lay up to 0.18 above it. The small cell also mixes the valleys, so the conduction edge can lie 0.3 eV above the cell's lowest level, and is then uncertain by about 0.1.", "definition": "A barrier is the step in energy that a carrier meets in passing from the first layer into the second, as the mean of the superlattice's two interfaces. For electrons it is the second layer's conduction edge less the first's, and for holes the first layer's valence edge less the second's.", "barriers_eV": {"HSE06": {"electrons": -0.547, "holes": 0.234}, "HSE06 with spin–orbit coupling": {"electrons": -0.547, "holes": 0.306}}, "alignment_as_calculated": "of type II, with electrons in the second layer and holes in the first, whose edges lie 0.38 eV apart", "first_layer": {"material": "Si0.25Ge0.75", "cell": "one special quasirandom structure of 32 atoms", "unstrained_a_by_Vegards_law_A": 5.596, "mean_strain_in_plane_percent": 0.0, "strain_along_growth_axis_percent": -0.19, "mean_tensile_stress_in_plane_GPa": 0.2, "mean_bond_lengths_A": {"Ge–Ge": 2.441, "Si–Ge": 2.403, "Si–Si": 2.367}, "band_gap_eV": {"HSE06": 1.003, "HSE06 with spin–orbit coupling": 0.925}, "HSE06_valleys_above_conduction_edge_eV": {"Δ": [0.05, 0.04, 0.0], "X": [0.18, 0.15, 0.09], "L": [0.11, 0.12, 0.1, 0.13], "Γ": [0.69]}, "splitting_of_top_two_valence_bands_from_its_parents_under_this_strain_eV": 0.0, "small_cells_own_highest_level_above_the_valence_edge_eV": 0.003, "structure_before_relaxing": {"cell_A": [[7.914, 0.0, 0.0], [0.0, 7.914, 0.0], [0.0, 0.0, 11.192]], "symbols": ["Ge", "Ge", "Ge", "Ge", "Si", "Ge", "Ge", "Ge", "Ge", "Ge", "Ge", "Ge", "Si", "Si", "Ge", "Ge", "Ge", "Ge", "Ge", "Si", "Ge", "Ge", "Ge", "Ge", "Ge", "Ge", "Si", "Ge", "Si", "Ge", "Si", "Si"], "positions_A": [[0.0, 0.0, 0.7], [1.978, 0.0, 2.098], [1.978, 1.978, 3.498], [0.0, 1.978, 4.896], [0.0, 0.0, 6.296], [1.978, 0.0, 7.694], [1.978, 1.978, 9.094], [0.0, 1.978, 10.492], [0.0, 3.957, 0.7], [1.978, 3.957, 2.098], [1.978, 5.935, 3.498], [0.0, 5.935, 4.896], [0.0, 3.957, 6.296], [1.978, 3.957, 7.694], [1.978, 5.935, 9.094], [0.0, 5.935, 10.492], [3.957, 0.0, 0.7], [5.935, 0.0, 2.098], [5.935, 1.978, 3.498], [3.957, 1.978, 4.896], [3.957, 0.0, 6.296], [5.935, 0.0, 7.694], [5.935, 1.978, 9.094], [3.957, 1.978, 10.492], [3.957, 3.957, 0.7], [5.935, 3.957, 2.098], [5.935, 5.935, 3.498], [3.957, 5.935, 4.896], [3.957, 3.957, 6.296], [5.935, 3.957, 7.694], [5.935, 5.935, 9.094], [3.957, 5.935, 10.492]]}, "structure_after_relaxing": {"cell_A": [[7.914, 0.0, 0.0], [0.0, 7.914, 0.0], [0.0, 0.0, 11.171]], "symbols": ["Ge", "Ge", "Ge", "Ge", "Si", "Ge", "Ge", "Ge", "Ge", "Ge", "Ge", "Ge", "Si", "Si", "Ge", "Ge", "Ge", "Ge", "Ge", "Si", "Ge", "Ge", "Ge", "Ge", "Ge", "Ge", "Si", "Ge", "Si", "Ge", "Si", "Si"], "positions_A": [[-0.004, -0.005, 0.7], [1.989, -0.004, 2.1], [2.006, 1.983, 3.525], [-0.0, 1.983, 4.945], [-0.008, -0.012, 6.29], [1.959, -0.006, 7.651], [1.974, 2.008, 9.035], [-0.0, 1.987, 10.468], [-0.008, 3.963, 0.706], [1.984, 3.962, 2.094], [1.974, 5.932, 3.51], [-0.024, 5.93, 4.917], [0.017, 3.968, 6.311], [1.984, 3.962, 7.631], [2.005, 5.904, 9.051], [-0.023, 5.928, 10.438], [3.963, -0.035, 0.668], [5.927, -0.027, 2.13], [5.909, 1.987, 3.533], [3.957, 2.009, 4.921], [3.965, 0.02, 6.262], [5.955, -0.028, 7.68], [5.94, 1.983, 9.057], [3.958, 1.982, 10.46], [3.967, 3.992, 0.674], [5.931, 3.985, 2.125], [5.938, 5.928, 3.517], [3.979, 5.905, 4.894], [3.938, 3.94, 6.284], [5.928, 3.983, 7.657], [5.91, 5.93, 9.072], [3.979, 5.932, 10.431]]}}, "second_layer": {"material": "Si0.8125Ge0.1875", "cell": "one special quasirandom structure of 32 atoms", "unstrained_a_by_Vegards_law_A": 5.473, "mean_strain_in_plane_percent": 2.25, "strain_along_growth_axis_percent": -1.84, "mean_tensile_stress_in_plane_GPa": 3.9, "mean_bond_lengths_A": {"Ge–Ge": 2.455, "Si–Ge": 2.412, "Si–Si": 2.379}, "band_gap_eV": {"HSE06": 0.691, "HSE06 with spin–orbit coupling": 0.684}, "HSE06_valleys_above_conduction_edge_eV": {"Δ": [0.39, 0.39, 0.0], "X": [0.46, 0.47, 0.17], "L": [0.91, 0.89, 0.89, 0.91], "Γ": [2.22]}, "splitting_of_top_two_valence_bands_from_its_parents_under_this_strain_eV": 0.26, "small_cells_own_highest_level_above_the_valence_edge_eV": -0.002, "structure_before_relaxing": {"cell_A": [[7.914, 0.0, 0.0], [0.0, 7.914, 0.0], [0.0, 0.0, 10.72]], "symbols": ["Si", "Si", "Si", "Si", "Si", "Si", "Ge", "Si", "Si", "Ge", "Si", "Si", "Si", "Si", "Si", "Si", "Si", "Ge", "Ge", "Si", "Si", "Si", "Si", "Ge", "Si", "Si", "Si", "Si", "Si", "Si", "Si", "Ge"], "positions_A": [[0.0, 0.0, 0.67], [1.978, 0.0, 2.01], [1.978, 1.978, 3.35], [0.0, 1.978, 4.69], [0.0, 0.0, 6.03], [1.978, 0.0, 7.37], [1.978, 1.978, 8.71], [0.0, 1.978, 10.05], [0.0, 3.957, 0.67], [1.978, 3.957, 2.01], [1.978, 5.935, 3.35], [0.0, 5.935, 4.69], [0.0, 3.957, 6.03], [1.978, 3.957, 7.37], [1.978, 5.935, 8.71], [0.0, 5.935, 10.05], [3.957, 0.0, 0.67], [5.935, 0.0, 2.01], [5.935, 1.978, 3.35], [3.957, 1.978, 4.69], [3.957, 0.0, 6.03], [5.935, 0.0, 7.37], [5.935, 1.978, 8.71], [3.957, 1.978, 10.05], [3.957, 3.957, 0.67], [5.935, 3.957, 2.01], [5.935, 5.935, 3.35], [3.957, 5.935, 4.69], [3.957, 3.957, 6.03], [5.935, 3.957, 7.37], [5.935, 5.935, 8.71], [3.957, 5.935, 10.05]]}, "structure_after_relaxing": {"cell_A": [[7.914, 0.0, 0.0], [0.0, 7.914, 0.0], [0.0, 0.0, 10.745]], "symbols": ["Si", "Si", "Si", "Si", "Si", "Si", "Ge", "Si", "Si", "Ge", "Si", "Si", "Si", "Si", "Si", "Si", "Si", "Ge", "Ge", "Si", "Si", "Si", "Si", "Ge", "Si", "Si", "Si", "Si", "Si", "Si", "Si", "Ge"], "positions_A": [[0.023, -0.006, 0.651], [1.972, -0.001, 2.025], [1.976, 1.954, 3.383], [0.026, 1.978, 4.73], [-0.003, -0.008, 6.038], [1.971, -0.028, 7.362], [1.952, 1.983, 8.705], [-0.025, 1.979, 10.082], [-0.025, 3.964, 0.651], [1.971, 3.957, 2.025], [1.975, 5.959, 3.381], [-0.002, 5.935, 4.704], [0.006, 3.963, 6.038], [1.972, 3.986, 7.362], [1.953, 5.932, 8.704], [0.002, 5.936, 10.056], [3.933, -0.007, 0.692], [5.942, -0.03, 2.01], [5.938, 2.004, 3.385], [3.932, 1.978, 4.733], [3.96, -0.008, 6.05], [5.944, -0.001, 7.376], [5.961, 1.974, 8.706], [3.984, 1.979, 10.085], [3.98, 3.965, 0.691], [5.941, 3.986, 2.011], [5.939, 5.911, 3.383], [3.96, 5.935, 4.707], [3.953, 3.963, 6.05], [5.944, 3.957, 7.376], [5.96, 5.939, 8.704], [3.953, 5.936, 10.057]]}}, "superlattice_before_relaxing": {"cell_A": [[7.914, 0.0, 0.0], [0.0, 7.914, 0.0], [0.0, 0.0, 32.874]], "symbols": ["Ge", "Ge", "Ge", "Ge", "Si", "Ge", "Ge", "Ge", "Ge", "Ge", "Ge", "Ge", "Si", "Si", "Ge", "Ge", "Ge", "Ge", "Ge", "Si", "Ge", "Ge", "Ge", "Ge", "Ge", "Ge", "Si", "Ge", "Si", "Ge", "Si", "Si", "Ge", "Ge", "Ge", "Ge", "Ge", "Ge", "Ge", "Ge", "Ge", "Ge", "Ge", "Si", "Ge", "Ge", "Si", "Ge", "Si", "Si", "Si", "Si", "Si", "Si", "Ge", "Si", "Si", "Ge", "Si", "Si", "Si", "Si", "Si", "Si", "Si", "Ge", "Ge", "Si", "Si", "Si", "Si", "Ge", "Si", "Si", "Si", "Si", "Si", "Si", "Si", "Ge", "Si", "Si", "Si", "Si", "Si", "Ge", "Si", "Si", "Si", "Ge", "Ge", "Si", "Si", "Si", "Si", "Si"], "positions_A": [[7.91, 7.909, 0.7], [1.989, 7.91, 2.1], [2.006, 1.983, 3.525], [7.913, 1.983, 4.945], [7.906, 7.902, 6.29], [1.959, 7.908, 7.651], [1.974, 2.008, 9.035], [7.914, 1.987, 10.468], [7.906, 3.963, 0.706], [1.984, 3.962, 2.094], [1.974, 5.932, 3.51], [7.89, 5.93, 4.917], [0.017, 3.968, 6.311], [1.984, 3.962, 7.631], [2.005, 5.904, 9.051], [7.891, 5.928, 10.438], [3.963, 7.879, 0.668], [5.927, 7.887, 2.13], [5.909, 1.987, 3.533], [3.957, 2.009, 4.921], [3.965, 0.02, 6.262], [5.955, 7.886, 7.68], [5.94, 1.983, 9.057], [3.958, 1.982, 10.46], [3.967, 3.992, 0.674], [5.931, 3.985, 2.125], [5.938, 5.928, 3.517], [3.979, 5.905, 4.894], [3.938, 3.94, 6.284], [5.928, 3.983, 7.657], [5.91, 5.93, 9.072], [3.979, 5.932, 10.431], [7.91, 7.909, 11.871], [1.989, 7.91, 13.271], [2.006, 1.983, 14.697], [7.913, 1.983, 16.116], [7.906, 3.963, 11.877], [1.984, 3.962, 13.265], [1.974, 5.932, 14.682], [7.89, 5.93, 16.088], [3.963, 7.879, 11.839], [5.927, 7.887, 13.302], [5.909, 1.987, 14.704], [3.957, 2.009, 16.092], [3.967, 3.992, 11.845], [5.931, 3.985, 13.297], [5.938, 5.928, 14.688], [3.979, 5.905, 16.066], [0.023, 7.908, 17.408], [1.972, 7.913, 18.782], [1.976, 1.954, 20.14], [0.026, 1.978, 21.487], [7.911, 7.906, 22.795], [1.971, 7.886, 24.119], [1.952, 1.983, 25.462], [7.889, 1.979, 26.839], [7.889, 3.964, 17.408], [1.971, 3.957, 18.782], [1.975, 5.959, 20.138], [7.912, 5.935, 21.461], [0.006, 3.963, 22.795], [1.972, 3.986, 24.119], [1.953, 5.932, 25.461], [0.002, 5.936, 26.813], [3.933, 7.907, 17.448], [5.942, 7.884, 18.767], [5.938, 2.004, 20.142], [3.932, 1.978, 21.49], [3.96, 7.906, 22.807], [5.944, 7.913, 24.133], [5.961, 1.974, 25.462], [3.984, 1.979, 26.842], [3.98, 3.965, 17.448], [5.941, 3.986, 18.767], [5.939, 5.911, 20.14], [3.96, 5.935, 21.463], [3.953, 3.963, 22.807], [5.944, 3.957, 24.133], [5.96, 5.939, 25.461], [3.953, 5.936, 26.814], [0.023, 7.908, 28.153], [1.972, 7.913, 29.527], [1.976, 1.954, 30.885], [0.026, 1.978, 32.232], [7.889, 3.964, 28.153], [1.971, 3.957, 29.526], [1.975, 5.959, 30.883], [7.912, 5.935, 32.206], [3.933, 7.907, 28.193], [5.942, 7.884, 29.512], [5.938, 2.004, 30.886], [3.932, 1.978, 32.234], [3.98, 3.965, 28.193], [5.941, 3.986, 29.512], [5.939, 5.911, 30.884], [3.96, 5.935, 32.208]]}, "superlattice_after_relaxing": {"cell_A": [[7.914, 0.0, 0.0], [0.0, 7.914, 0.0], [0.0, 0.0, 32.874]], "symbols": ["Ge", "Ge", "Ge", "Ge", "Si", "Ge", "Ge", "Ge", "Ge", "Ge", "Ge", "Ge", "Si", "Si", "Ge", "Ge", "Ge", "Ge", "Ge", "Si", "Ge", "Ge", "Ge", "Ge", "Ge", "Ge", "Si", "Ge", "Si", "Ge", "Si", "Si", "Ge", "Ge", "Ge", "Ge", "Ge", "Ge", "Ge", "Ge", "Ge", "Ge", "Ge", "Si", "Ge", "Ge", "Si", "Ge", "Si", "Si", "Si", "Si", "Si", "Si", "Ge", "Si", "Si", "Ge", "Si", "Si", "Si", "Si", "Si", "Si", "Si", "Ge", "Ge", "Si", "Si", "Si", "Si", "Ge", "Si", "Si", "Si", "Si", "Si", "Si", "Si", "Ge", "Si", "Si", "Si", "Si", "Si", "Ge", "Si", "Si", "Si", "Ge", "Ge", "Si", "Si", "Si", "Si", "Si"], "positions_A": [[7.905, 7.914, 0.703], [1.985, 7.918, 2.109], [2.0, 1.983, 3.542], [7.911, 1.984, 4.957], [7.903, 7.9, 6.293], [1.958, 7.907, 7.653], [1.973, 2.011, 9.036], [7.913, 1.99, 10.472], [7.922, 3.957, 0.683], [1.977, 3.955, 2.108], [1.973, 5.934, 3.51], [7.887, 5.929, 4.916], [0.015, 3.971, 6.315], [1.984, 3.962, 7.631], [2.005, 5.901, 9.052], [7.89, 5.923, 10.441], [3.966, 7.907, 0.686], [5.929, 7.893, 2.143], [5.913, 1.995, 3.537], [3.96, 2.012, 4.924], [3.967, 0.019, 6.261], [5.955, 7.884, 7.684], [5.94, 1.983, 9.059], [3.957, 1.983, 10.46], [3.949, 3.964, 0.679], [5.937, 3.98, 2.107], [5.939, 5.922, 3.509], [3.981, 5.902, 4.89], [3.939, 3.941, 6.286], [5.927, 3.985, 7.66], [5.91, 5.929, 9.075], [3.979, 5.93, 10.43], [7.913, 7.907, 11.867], [1.99, 7.908, 13.272], [2.014, 1.984, 14.694], [7.917, 1.977, 16.097], [7.901, 3.963, 11.892], [1.992, 3.963, 13.267], [1.98, 5.93, 14.685], [7.891, 5.937, 16.082], [3.959, 7.877, 11.834], [5.926, 7.885, 13.286], [5.902, 1.967, 14.704], [3.956, 1.976, 16.106], [3.971, 3.994, 11.846], [5.923, 3.985, 13.316], [5.934, 5.946, 14.692], [3.98, 5.938, 16.083], [0.026, 7.91, 17.458], [1.984, 7.913, 18.799], [1.982, 1.955, 20.153], [0.028, 1.978, 21.493], [7.911, 7.904, 22.793], [1.969, 7.884, 24.118], [1.951, 1.983, 25.457], [7.888, 1.979, 26.831], [7.89, 3.961, 17.455], [1.985, 3.957, 18.795], [1.987, 5.959, 20.149], [7.909, 5.935, 21.454], [0.005, 3.966, 22.793], [1.97, 3.988, 24.117], [1.951, 5.932, 25.457], [0.003, 5.936, 26.805], [3.931, 7.933, 17.437], [5.93, 7.896, 18.779], [5.933, 2.004, 20.164], [3.93, 1.978, 21.507], [3.961, 7.905, 22.815], [5.946, 7.913, 24.133], [5.963, 1.975, 25.458], [3.985, 1.98, 26.836], [3.982, 3.938, 17.434], [5.93, 3.973, 18.779], [5.928, 5.911, 20.138], [3.962, 5.935, 21.476], [3.953, 3.965, 22.815], [5.946, 3.958, 24.133], [5.962, 5.939, 25.457], [3.952, 5.935, 26.805], [0.024, 7.908, 28.139], [1.969, 7.915, 29.511], [1.973, 1.951, 30.874], [0.018, 1.974, 32.209], [7.889, 3.965, 28.141], [1.968, 3.956, 29.518], [1.971, 5.963, 30.866], [7.917, 5.94, 32.196], [3.933, 7.906, 28.183], [5.944, 7.881, 29.495], [5.941, 2.004, 30.861], [3.939, 1.977, 32.201], [3.98, 3.967, 28.187], [5.945, 3.99, 29.499], [5.944, 5.913, 30.875], [3.954, 5.937, 32.175]]}, "run_times": ["r²SCAN+rVV10 relaxation of a strained layer in VASP, 2 runs (32 atoms): 1,111 to 1,491 s each on 16 vCPUs (AMD EPYC).", "r²SCAN and HSE06 levels of a strained layer in VASP, 2 runs (32 atoms): 574 to 3,359 s each on 16 vCPUs (AMD EPYC, Intel Xeon).", "r²SCAN levels of a strained layer, without and with spin–orbit coupling, in VASP, 2 runs (32 atoms): 434 to 682 s each on 16 vCPUs (AMD EPYC, Intel Xeon).", "r²SCAN relaxation of the superlattice in VASP (96 atoms): 4,478 s on 60 vCPUs (AMD EPYC)."]}